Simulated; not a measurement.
{"formula": "Cs2NaEuBr6", "space_group": "Fm-3m", "property": "a calculation that gave no result", "of": {"calculation": "an absorption spectrum", "settings": {"gap": "HSE06", "wavelength": 589, "thickness": 500}}, "method": {"name": "an absorption spectrum, for the crystal as relaxed in r²SCAN+rVV10", "program": "dft"}, "notes": ["The remaining notes are on the crystal's structure and ground state.", "r²SCAN puts Eu's filled 4f levels too high, which narrows the gap of a compound of divalent Eu or closes it, and its volume can be 5% too small. It also binds trivalent Eu too weakly, by about 0.6 eV for each Eu atom beyond its usual error, in our test against measurement.", "Beside the open 4f shell of trivalent Ce, Eu or Yb, the gap in r²SCAN+rVV10 usually opens at the 4f levels, and was 4 to 8 times too narrow in our tests on five oxides.", "r²SCAN+rVV10 can choose the wrong magnetic order, or give one to a crystal that really has none."], "caution": "The crystal's structure or ground state is in some doubt; see the notes after the results.", "structure": {"cell": {"a": 11.305}, "sites": [["Cs", "8c", 0.25, 0.25, 0.25], ["Na", "4a", 0, 0, 0], ["Eu", "4b", 0.5, 0.5, 0.5], ["Br", "24e", 0.2505, 0, 0]], "relaxed_in": "r²SCAN+rVV10", "starting_structure": "a calculated one from the Alexandria database"}, "ground_state": {"method": "r²SCAN+rVV10", "program": "dft", "energy_above_hull_meV_per_atom": 0, "magnetic_order": "antiferromagnetic", "kind_of_order_is_decided_in_this_method": false}, "notes_on_the_results": {"notes": ["It stopped with an error.", "The remaining notes are on the crystal's structure and ground state.", "Its Eu has a moment of about 6 μB, which marks it as trivalent, or nearly so. The real trivalent ion has no moment in its ground state, since its orbital moment, which is left out here, cancels its spin. r²SCAN+rVV10 also puts its one empty majority-spin 4f level at or just above the Fermi level, which closes any real gap or makes it far too narrow.", "The magnetic order is undecided, since the lowest states are too close to rank with confidence. The spins lie 7.9 Å or more apart and hardly couple, so they would be paramagnetic at all but the lowest temperatures.", "A distortion to a lower symmetry strains the crystal by up to 1.4%, which is averaged out in the structure that is given."]}, "run_times": {"this_calculation": ["r²SCAN+rVV10 single point with independent-particle optics, stopped by an error, 3 runs (20 atoms, 64 k-points, 146 empty bands, spin-polarised): 67 s to 2.5 min each on 16 vCPUs (Intel Xeon), summing to 5.2 min.", "r²SCAN+rVV10 single point with independent-particle optics (20 atoms, 64 k-points, 1 k-point for the optics, 51 empty bands, spin-polarised): 60 s on 16 vCPUs (Intel Xeon).", "Together these used 99 vCPU-minutes."]}}